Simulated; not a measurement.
{"formula": "Ni2CoGe", "space_group": "I4/mmm", "property": "magnetic ground state among collinear orders", "method": {"name": "r²SCAN", "program": "dft", "known_error": "On metals of V to Ni other than oxides and halides in our tests, it told rightly whether a magnet has a net moment or is an antiferromagnet in 82 of 96, made strong magnets' net moments 14% too large on average, and gave moments to 13 of 22 that have no magnetic order. Its competing phases and elements may have used any of our builds. Put on one zero, their energies agreed within 0.13 meV per atom in nine of ten, but about one magnetic run in fifty ended in another state."}, "notes": ["The moments are spins alone, and a site's is that within a sphere whose radius is about 0.4 of its atom's shortest bond.", "A label such as Ni2 counts that element's sites, in the structure's order.", "Moments that are too large can reverse the polarisation's sign, as they do in iron.", "r²SCAN puts the magnetic metals Cr, Fe and Co too low in energy beside many of their compounds, so one that has been made can seem unstable, most of all where that element is among its competing phases.", "In our tests r²SCAN made most magnetic metals' net moments too large, a few by over half. A weak moment can be several times too large, and even a large one may not be real."], "caution": "Some of these results are doubtful; see the notes after them.", "values": {"magnetic_order": "ferromagnetic", "kind_of_order_is_decided_in_this_method": false, "net_moment_μB_per_formula_unit": 2.04, "magnetisation_T": 0.53, "site_moments_μB": {"Ni2": 0.44, "Co": 1.75}, "spin_polarisation_at_fermi_level_percent": -69, "list_of_orders": [{"order": "parallel spins", "energy_meV_per_magnetic_atom": 0}, {"order": "spins opposed in none of the Co–Co pairs at 2.49 Å and half at 7.23 Å", "energy_meV_per_magnetic_atom": 6.0}, {"order": "spins opposed in none of the Co–Co pairs at 2.49 Å and all at 7.23 Å", "energy_meV_per_magnetic_atom": 17.6}, {"order": "spins opposed in 1/4 of the Co–Co pairs at 2.49 Å and none at 7.23 Å", "energy_meV_per_magnetic_atom": 59}, {"order": "spins opposed in all of the Co–Co pairs at 2.49 Å and all at 7.23 Å", "energy_meV_per_magnetic_atom": 294}]}, "structure": {"cell": {"a": 3.525, "c": 14.462}, "sites": [["Ni", "4c", 0, 0.5, 0], ["Ni", "4e", 0, 0, 0.1243], ["Co", "4d", 0, 0.5, 0.25], ["Ge", "4e", 0, 0, 0.3788]], "relaxed_in": "r²SCAN", "starting_structure": "a calculated one from the Alexandria database"}, "ground_state": {"method": "r²SCAN", "program": "dft", "energy_above_hull_meV_per_atom": 75}, "notes_on_the_results": {"notes": ["By their coarse meshes of k-points, the list's energies can be several meV off.", "The polarisation is averaged over about 0.1 eV, and is negative since it favours the minority spin.", "Another structure of this formula, one from Alexandria in space group P4/mmm, lies 6 meV per atom below the crystal.", "The magnetic order is undecided, since the lowest states are too close to rank with confidence. One of them has opposed spins and no net moment, and the values are for another.", "This is the lowest state found from 11 collinear starts. The list's distances and energies, per Co, are from rougher runs with fewer k-points, on the structure relaxed from parallel spins. With the two compared states relaxed and with the full k-points, the best other state lies 3.3 meV per Co higher. The list leaves out further states, from +79 up."]}}